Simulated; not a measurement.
{"property": "hyperfine couplings of a paramagnetic defect, as ESR and ENDOR would see them", "host": "wurtzite AlN", "formula": "AlN", "defect": "Zn on a site of Al", "symbol": "Zn_Al", "charge": 0, "spin_S": "1/2", "method": "Every coupling is calculated by DFT, and not measured, in the plane-wave PAW program VASP 6.6.1 (a patched build), with the tensors as in Szász, Hornos, Marsman and Gali (Phys. Rev. B 88, 075202). Each is under its method's name: the screened hybrid HSE06; DD-PBE0, an unscreened hybrid with a share of 1/ε∞ = 0.236 of exact exchange (with ε∞ from r²SCAN in our DFT code); the meta-GGA r²SCAN; or the GGA PBEsol. With less exact exchange a trapped carrier tends to spread further. The cell has 160 sites, on r²SCAN's lattice from our DFT code, with the Γ point alone, a cutoff of 400 eV and the PAW files Al_GW, N and Zn_GW. The starting structure and the spin came from an earlier search over sites, shapes and spins, in r²SCAN and HSE06 in our DFT code. HSE06 relaxed it at that spin, aiming at forces under 0.05 eV/Å. Each method was then made self-consistent at that one structure and spin, from HSE06's orbitals. To show the one k-point's error, which is probably smaller in the hybrids, PBEsol was also run on a 2×2×2 Monkhorst–Pack mesh. The contact term includes VASP's perturbative term for the core's polarisation at N, which VASP finds with a GGA's potential in every method. It leaves out the frozen core's polarisation at Al and Zn. The calculation is scalar-relativistic, with no spin–orbit coupling, and so has no g shift and no orbital term. It has no vibrations either. Nuclear spins, moments and abundances are from EasySpin's table, after Stone (IAEA INDC(NDS)-0658 and 0650). For Zn the quadrupole moment is from Stone's later table (INDC(NDS)-0833).", "lab_check": "For nuclei other than transition-metal guests' own, the method passed its check against 73 measured couplings of 45 centres: HSE06's median error in a coupling's size was 7%, with 65 within 30%. DD-PBE0's was 7%, r²SCAN's 10% and PBEsol's 19%. HSE06's median error in 16 measured quadrupole couplings' sizes was 8%, and 58 of 71 centres had the point group of their source's model. Signs weren't checked, and many of the measured values were read from abstracts or from others' tables. Another 8 measured centres have no finished calculation.", "known_error": "In tests in HSE06 on a few centres, the largest coupling of the atom with the most spin changed by up to 7% in a cell twice as large (5 centres, in SiC, AlN, Si₃N₄ and HfO₂), by up to 3% with a higher cutoff and finer grids (9 centres), and by under 1% when relaxed further (10). In the first two of those tests, weaker couplings changed by up to 11% and 6%. All of those were at the Γ point. For five more centres in smaller cells of InGaZnO₄, In₂O₃ and ZnO, three of them at a mean-value point, the higher cutoff and finer grids changed none by over 4%. In narrower gaps the spin reaches further, and the errors are larger: for Se⁺ in Si, in PBEsol, 512 sites on a mesh changed the nearest Si's coupling by about 20%, and a weaker one by over a factor of two. Each PAW file was tested on a few small radicals or free ions, against all-electron X2C in PySCF in the same functional, with the coupling's operator by our own code. Each isotope below has VASP's error in a for the worst test with s-like spin, and for the worst with pure p or d spin, whose a comes from polarisation alone, where there was such a test. Those errors are percentages of the all-electron HSE06 value, and a positive one lies on the side away from zero. With p or d spin, much of r²SCAN's and PBEsol's difference from HSE06 in a is this error in the core's treatment, so b and the atoms' spins compare the functionals more fairly. The field gradients weren't tested in that way. Quadrupole couplings of B, Zn, Ga, Ge and In may be somewhat off. Searching 61 defects again, with three times the random moves, found a lower state at 7 of their 183 stable charges (4%).", "definitions": "Couplings are for H = S·A·I, with the state's whole spin S, and include the sign of the isotope's magnetic moment. The isotropic part a is the contact term. The axial part b is half of the dipolar principal value of largest size, so an axial tensor has a + 2b along its axis and a − b across it. At g = 2, 28.0 MHz splits a line by 1 mT. Vzz is the electric field gradient's principal value of largest size, and η is |Vxx − Vyy|/|Vzz|. In the methods other than HSE06, b and Vzz are from the principal values whose axes lie nearest to HSE06's. An atom's spin is the net spin, in electrons, of all the space that is nearer to it than to any other atom, so a vacancy's is shared among its neighbours. The parts by angular momentum are those within its PAW sphere, which misses much of a diffuse orbital and can take in some of a neighbour's. Places are in Å from the defect's middle. They and the axes are in the Cartesian frame of the primitive cell below. A small v is a vacancy.", "notes": ["The a of Zn is rough here, as it leaves out the core's polarisation. VASP's term for that is 22% of it in PBEsol.", "The quadrupole coupling of Al may be somewhat too small, through its PAW file."], "structure_in_HSE06": {"in_words": "One Zn lies on a 4-fold site of Al, with 4 N at 1.97 to 2.23 Å.", "atoms_as_element_x_y_z_spin": ["Zn 0.00 0.00 0.00 0.05", "N 1.65 0.96 -0.46 0.05", "N -1.65 0.96 -0.46 0.05", "N 0.00 -1.91 -0.46 0.05", "N 0.00 0.00 2.23 0.62"]}, "spin_on_all_atoms_by_element": {"HSE06": {"Al": 0.0, "N": 0.95, "Zn": 0.05}, "DD-PBE0": {"Al": 0.0, "N": 0.95, "Zn": 0.05}, "r²SCAN": {"Al": 0.0, "N": 0.94, "Zn": 0.05}, "PBEsol": {"Al": 0.02, "N": 0.92, "Zn": 0.06}, "PBEsol on the mesh": {"Al": 0.03, "N": 0.91, "Zn": 0.06}}, "isotopes": {"⁶⁷Zn": {"I": "5/2", "γ/2π_MHz/T": 2.669, "Q_barn": 0.122, "natural_abundance_percent": 4.1, "tests_on_radicals": {"with s-like spin": {"all_electron_a_in_HSE06_MHz": 577, "VASP's_error_percent": {"HSE06": -2, "r²SCAN": -1, "PBEsol": 0}}, "VASP's_error_in_b_in_HSE06_percent": 3}}, "¹⁴N": {"I": "1", "γ/2π_MHz/T": 3.078, "Q_barn": 0.02044, "natural_abundance_percent": 99.632, "tests_on_radicals": {"with s-like spin": {"all_electron_a_in_HSE06_MHz": 127, "VASP's_error_percent": {"HSE06": 2, "r²SCAN": 13, "PBEsol": 5}}, "with pure p spin": {"all_electron_a_in_HSE06_MHz": 26.2, "VASP's_error_percent": {"HSE06": 6, "r²SCAN": 67, "PBEsol": 22}}, "VASP's_error_in_b_in_HSE06_percent": 3}}, "²⁷Al": {"I": "5/2", "γ/2π_MHz/T": 11.103, "Q_barn": 0.1466, "natural_abundance_percent": 100.0, "tests_on_radicals": {"with s-like spin": {"all_electron_a_in_HSE06_MHz": 640, "VASP's_error_percent": {"HSE06": -1, "r²SCAN": -5, "PBEsol": 0}}, "with pure p spin": {"all_electron_a_in_HSE06_MHz": -118, "VASP's_error_percent": {"HSE06": 4, "r²SCAN": 11, "PBEsol": -4}}, "VASP's_error_in_b_in_HSE06_percent": 0}}}, "about_the_shells": "No symmetry was imposed on the runs. The approximate point group has those of the crystal's operations that keep the nearby atoms within 0.07 Å (0.2 Å in a flexible network, if its bonds match), and the main spins and their couplings within 15%, in HSE06 or on a mesh if one was run. Spins and tensors are averaged over it, since the supercell and its k-point often have less symmetry than the defect. Where they split like nuclei by more than that, the group found is too low. A shell is the nuclei of one element that lie about as far from the defect's middle and whose principal values match within about 5% of the largest, by symmetry or by chance. Its values are their mean, and its place, neighbours and axis are those of one of them. Only the defect's own atoms, those with the most spin and the most strongly coupled are given, and none that lies nearly as close to the defect's image in the next cell. The values are for one frozen structure, whose spin can be gathered on fewer atoms than ESR finds. A real centre that hops or tunnels between like distortions shows their average, and one on another of the host's sites may differ.", "approximate_point_group": "C3v", "shells": [{"nucleus": "⁶⁷Zn", "count": 1, "role": "the defect's own", "place_Å": "0.00 0.00 0.00", "from_the_nearest_atom_with_the_most_spin_Å": 2.23, "neighbours": "4 N at 1.97 to 2.23 Å", "spin_on_each_atom": {"HSE06": 0.046, "DD-PBE0": 0.047, "r²SCAN": 0.054, "PBEsol": 0.059, "PBEsol on the mesh": 0.062}, "spin_in_its_sphere_in_HSE06": {"s": -0.011, "p": 0.015, "d": 0.044}, "isotropic_a_MHz": {"HSE06": -49.7, "DD-PBE0": -49.3, "r²SCAN": -40.8, "PBEsol": -13.3, "PBEsol on the mesh": -14.0}, "axial_b_MHz": {"HSE06": 8.65, "DD-PBE0": 8.73, "r²SCAN": 9.04, "PBEsol": 8.24, "PBEsol on the mesh": 8.61}, "principal_values_in_HSE06_MHz": [-58.4, -58.4, -32.4], "axis_of_b_in_HSE06": "0.00 0.00 1.00", "quadrupole_coupling_eQVzz/h_MHz": {"HSE06": 44.6, "DD-PBE0": 44.8, "r²SCAN": 43.6, "PBEsol": 39.7, "PBEsol on the mesh": 40.6}, "η_in_HSE06": 0.0}, {"nucleus": "¹⁴N", "count": 1, "role": "the one with the most spin in HSE06", "place_Å": "0.00 0.00 2.23", "neighbours": "3 Al at 1.90 Å and 1 Zn at 2.23 Å", "spin_on_each_atom": {"HSE06": 0.621, "DD-PBE0": 0.618, "r²SCAN": 0.54, "PBEsol": 0.419, "PBEsol on the mesh": 0.441}, "spin_in_its_sphere_in_HSE06": {"s": 0.015, "p": 0.411}, "isotropic_a_MHz": {"HSE06": 18.4, "DD-PBE0": 17.7, "r²SCAN": 33.5, "PBEsol": 11.6, "PBEsol on the mesh": 12.2}, "core's_part_of_a_in_HSE06_MHz": -29.6, "axial_b_MHz": {"HSE06": 29.7, "DD-PBE0": 29.6, "r²SCAN": 26.5, "PBEsol": 19.9, "PBEsol on the mesh": 20.9}, "principal_values_in_HSE06_MHz": [77.8, -11.3, -11.3], "axis_of_b_in_HSE06": "0.00 0.00 1.00", "quadrupole_coupling_eQVzz/h_MHz": {"HSE06": 5.37, "DD-PBE0": 5.36, "r²SCAN": 4.75, "PBEsol": 3.78, "PBEsol on the mesh": 3.96}, "η_in_HSE06": 0.0}, {"nucleus": "²⁷Al", "count": 3, "place_Å": "0.00 -1.86 2.63", "from_the_nearest_atom_with_the_most_spin_Å": 1.9, "neighbours": "4 N at 1.87 to 1.90 Å", "spin_on_each_atom": {"HSE06": -0.003, "DD-PBE0": -0.003, "r²SCAN": -0.003, "PBEsol": 0.0, "PBEsol on the mesh": 0.0}, "spin_in_its_sphere_in_HSE06": {"s": -0.003, "p": -0.004, "d": 0.003}, "isotropic_a_MHz": {"HSE06": -23.8, "DD-PBE0": -23.6, "r²SCAN": -21.6, "PBEsol": -15.8, "PBEsol on the mesh": -16.5}, "axial_b_MHz": {"HSE06": 1.01, "DD-PBE0": 1.01, "r²SCAN": 0.71, "PBEsol": 0.62, "PBEsol on the mesh": 0.67}, "principal_values_in_HSE06_MHz": [-25.1, -24.5, -21.8], "axis_of_b_in_HSE06": "0.00 0.99 -0.14", "quadrupole_coupling_eQVzz/h_MHz": {"HSE06": 4.86, "DD-PBE0": 4.86, "r²SCAN": 4.49, "PBEsol": 4.31, "PBEsol on the mesh": 4.34}, "η_in_HSE06": 0.48}, {"nucleus": "¹⁴N", "count": 3, "place_Å": "1.65 0.96 -0.46", "from_the_nearest_atom_with_the_most_spin_Å": 3.3, "neighbours": "3 Al at 1.85 to 1.89 Å and 1 Zn at 1.97 Å", "spin_on_each_atom": {"HSE06": 0.052, "DD-PBE0": 0.053, "r²SCAN": 0.058, "PBEsol": 0.058, "PBEsol on the mesh": 0.059}, "spin_in_its_sphere_in_HSE06": {"s": 0.001, "p": 0.038}, "isotropic_a_MHz": {"HSE06": 1.91, "DD-PBE0": 1.84, "r²SCAN": 3.08, "PBEsol": 1.25, "PBEsol on the mesh": 1.12}, "core's_part_of_a_in_HSE06_MHz": -2.77, "axial_b_MHz": {"HSE06": 2.88, "DD-PBE0": 2.88, "r²SCAN": 3.11, "PBEsol": 2.98, "PBEsol on the mesh": 3.0}, "principal_values_in_HSE06_MHz": [7.66, -0.99, -0.94], "axis_of_b_in_HSE06": "-0.51 -0.29 0.81", "quadrupole_coupling_eQVzz/h_MHz": {"HSE06": 0.92, "DD-PBE0": 0.93, "r²SCAN": 0.95, "PBEsol": 0.9, "PBEsol on the mesh": 0.93}, "η_in_HSE06": 0.5}, {"nucleus": "¹⁴N", "count": 3, "place_Å": "0.00 -1.80 4.53", "from_the_nearest_atom_with_the_most_spin_Å": 2.92, "neighbours": "4 Al at 1.89 to 1.90 Å", "spin_on_each_atom": {"HSE06": 0.043, "DD-PBE0": 0.043, "r²SCAN": 0.046, "PBEsol": 0.047, "PBEsol on the mesh": 0.048}, "spin_in_its_sphere_in_HSE06": {"s": 0.002, "p": 0.032}, "isotropic_a_MHz": {"HSE06": 2.56, "DD-PBE0": 2.51, "r²SCAN": 3.44, "PBEsol": 1.68, "PBEsol on the mesh": 1.63}, "core's_part_of_a_in_HSE06_MHz": -2.33, "axial_b_MHz": {"HSE06": 2.45, "DD-PBE0": 2.45, "r²SCAN": 2.57, "PBEsol": 2.47, "PBEsol on the mesh": 2.52}, "principal_values_in_HSE06_MHz": [7.46, 0.13, 0.1], "axis_of_b_in_HSE06": "0.00 -0.55 0.84", "quadrupole_coupling_eQVzz/h_MHz": {"HSE06": 0.27, "DD-PBE0": 0.27, "r²SCAN": 0.26, "PBEsol": 0.27, "PBEsol on the mesh": 0.26}, "η_in_HSE06": 0.22}, {"nucleus": "²⁷Al", "count": 1, "place_Å": "0.00 0.00 5.12", "from_the_nearest_atom_with_the_most_spin_Å": 2.89, "neighbours": "4 N at 1.89 to 1.90 Å", "spin_on_each_atom": {"HSE06": -0.003, "DD-PBE0": -0.003, "r²SCAN": -0.003, "PBEsol": -0.001, "PBEsol on the mesh": -0.001}, "spin_in_its_sphere_in_HSE06": {"s": 0.001, "p": -0.001, "d": -0.001}, "isotropic_a_MHz": {"HSE06": 6.52, "DD-PBE0": 6.57, "r²SCAN": 5.45, "PBEsol": 4.27, "PBEsol on the mesh": 5.29}, "axial_b_MHz": {"HSE06": 0.4, "DD-PBE0": 0.4, "r²SCAN": 0.37, "PBEsol": 0.37, "PBEsol on the mesh": 0.39}, "principal_values_in_HSE06_MHz": [7.31, 6.12, 6.12], "axis_of_b_in_HSE06": "0.00 0.00 1.00", "quadrupole_coupling_eQVzz/h_MHz": {"HSE06": 1.33, "DD-PBE0": 1.33, "r²SCAN": 1.44, "PBEsol": 1.53, "PBEsol on the mesh": 1.49}, "η_in_HSE06": 0.0}, {"nucleus": "²⁷Al", "count": 3, "place_Å": "1.57 0.91 -2.34", "from_the_nearest_atom_with_the_most_spin_Å": 4.91, "neighbours": "4 N at 1.89 to 1.90 Å", "spin_on_each_atom": {"HSE06": 0.003, "DD-PBE0": 0.003, "r²SCAN": 0.003, "PBEsol": 0.004, "PBEsol on the mesh": 0.004}, "spin_in_its_sphere_in_HSE06": {"p": 0.002, "d": 0.001}, "isotropic_a_MHz": {"HSE06": 0.83, "DD-PBE0": 1.01, "r²SCAN": 0.9, "PBEsol": 0.97, "PBEsol on the mesh": 1.78}, "axial_b_MHz": {"HSE06": 1.02, "DD-PBE0": 1.04, "r²SCAN": 1.16, "PBEsol": 1.31, "PBEsol on the mesh": 1.32}, "principal_values_in_HSE06_MHz": [2.88, -0.28, -0.1], "axis_of_b_in_HSE06": "0.00 0.00 1.00", "quadrupole_coupling_eQVzz/h_MHz": {"HSE06": 1.17, "DD-PBE0": 1.18, "r²SCAN": 1.23, "PBEsol": 1.27, "PBEsol on the mesh": 1.25}, "η_in_HSE06": 0.18}, {"nucleus": "²⁷Al", "count": 6, "place_Å": "-1.56 2.71 0.14", "from_the_nearest_atom_with_the_most_spin_Å": 3.76, "neighbours": "4 N at 1.85 to 1.91 Å", "spin_on_each_atom": {"HSE06": -0.001, "DD-PBE0": -0.001, "r²SCAN": -0.001, "PBEsol": 0.0, "PBEsol on the mesh": 0.0}, "isotropic_a_MHz": {"HSE06": -2.12, "DD-PBE0": -2.13, "r²SCAN": -2.65, "PBEsol": -2.53, "PBEsol on the mesh": -2.47}, "axial_b_MHz": {"HSE06": 0.28, "DD-PBE0": 0.28, "r²SCAN": 0.26, "PBEsol": 0.21, "PBEsol on the mesh": 0.24}, "principal_values_in_HSE06_MHz": [-2.44, -2.37, -1.56], "axis_of_b_in_HSE06": "-0.41 0.82 -0.40", "quadrupole_coupling_eQVzz/h_MHz": {"HSE06": -3.2, "DD-PBE0": -3.2, "r²SCAN": -3.09, "PBEsol": -3.13, "PBEsol on the mesh": -3.09}, "η_in_HSE06": 0.87}], "agreement_between_methods": {"about": "Each is against HSE06. The overlap is 1 − Σ|s − s′|/Σ(|s| + |s′|) over all atoms, and is 1 where their spins are the same. The counts and the mean are over the shells above that have a principal value of 5 MHz or more in HSE06, and the mean is of the changes' sizes, in the principal value whose axis lies nearest to that of HSE06's largest. DD-PBE0 has nearly HSE06's share of exact exchange in this host, so their agreement is little test.", "DD-PBE0": {"overlap_of_the_atoms'_spins": 1.0, "shells_with_the_same_sign_of_a": "6 of 6", "same_strongest_shell": true, "mean_change_in_the_largest_principal_value_percent": 1}, "r²SCAN": {"overlap_of_the_atoms'_spins": 0.92, "shells_with_the_same_sign_of_a": "6 of 6", "same_strongest_shell": true, "mean_change_in_the_largest_principal_value_percent": 15}, "PBEsol": {"overlap_of_the_atoms'_spins": 0.8, "shells_with_the_same_sign_of_a": "6 of 6", "same_strongest_shell": true, "mean_change_in_the_largest_principal_value_percent": 30}}, "host_crystal": {"space_group": "P6_3mc", "primitive_cell_Å": ["3.1071 0.0000 0.0000", "-1.5536 2.6908 0.0000", "0.0000 0.0000 4.9789"], "supercell_matrix": [[-4, 0, 0], [1, -2, 2], [2, 5, 0]], "nearest_image_Å": 12.4}, "run_times": ["a rough start in PBEsol or PBEsol+U, an HSE06 relaxation, and the couplings in HSE06 and then in the three other methods, and in PBEsol on a mesh, in VASP (160 atoms): 2,931 s on 16 vCPUs (Intel Xeon)."]}